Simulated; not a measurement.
{"formula": "Nb5CrRu4", "space_group": "P4/mmm", "property": "plasma frequency and Fermi velocity", "method": {"name": "r²SCAN", "program": "The DFT code and BoltzTraP2 26.3.1", "known_error": "In our tests on 28 metals, its plasma frequencies missed the measured ones by 13% in the median and were mostly too high, most of all in the magnets Fe and FeSn, at 1.7 and 2.6 times the measured."}, "notes": ["BoltzTraP2 interpolated the bands from 867 irreducible k-points. The sums over the Fermi surface are at 300 K, without spin–orbit coupling. The plasma frequency is Drude's, unscreened. All electrons are taken to have one mean free path λ, which isn't calculated. Correlations that make electrons heavier are left out.", "These are the figures of the magnetic order that is given, and can change much with that order.", "The remaining notes are on the crystal's structure and ground state.", "r²SCAN puts the magnetic metals Cr, Fe and Co too low in energy beside many of their compounds, so one that has been made can seem unstable, most of all where that element is among its competing phases."], "caution": "The crystal's structure or ground state is in some doubt; see the notes after the results.", "values": {"plasma_frequency_eV": 4.28, "rms_fermi_velocity_1e5_m_per_s": 4.72, "resistivity_times_mean_free_path_1e-16_ohm_m2": 14.0, "lowest_plasma_frequency_eV": 2.99, "highest_plasma_frequency_eV": 4.8, "resistivity_times_mean_free_path_along_best_axis_1e-16_ohm_m2": 11.3, "resistivity_times_mean_free_path_along_worst_axis_1e-16_ohm_m2": 27.0, "spin_polarisation_of_current_percent": -4}, "structure": {"cell": {"a": 3.097, "c": 16.285}, "sites": [["Nb", "1a", 0, 0, 0], ["Nb", "2g", 0, 0, 0.2055], ["Nb", "2g", 0, 0, 0.4081], ["Cr", "1d", 0.5, 0.5, 0.5], ["Ru", "2h", 0.5, 0.5, 0.1137], ["Ru", "2h", 0.5, 0.5, 0.3056]], "relaxed_in": "r²SCAN", "starting_structure": "a calculated one from the Alexandria database"}, "ground_state": {"method": "r²SCAN", "program": "dft", "energy_above_hull_meV_per_atom": 66, "magnetic_order": "ferromagnetic", "kind_of_order_is_decided_in_this_method": false}, "notes_on_the_results": {"notes": ["The plasma frequency is 4.80 eV in the ab plane and 2.99 along c, with a root mean square of 4.28.", "The resistivity times λ is 11.3 × 10⁻¹⁶ Ω m² in the ab plane and 27.0 along c, with a harmonic mean of 14.0.", "The mean plasma frequency is 2.97 eV for the majority spin and 3.09 eV for the minority spin, which add in squares. In these sums the two spins have 0.21 and 0.28 states per eV and atom, with root-mean-square velocities of 4.96 and 4.54 × 10⁵ m/s. With one relaxation time, the current's spin polarisation is 4%, in favour of the minority spin.", "The remaining notes are on the crystal's structure and ground state.", "The magnetic order is undecided, since the lowest states are too close to rank with confidence. DFT often gives a metal weak moments that the real one lacks, so this one's may not be real."]}, "run_times": {"this_property": ["r²SCAN single point with band energies, 8 runs (10 atoms, 576 k-points, spin-polarised): from 12 s (bands at 144 k-points) to 34 s (bands at 320 k-points) on 16 vCPUs (AMD EPYC), summing to 3.4 min.", "BoltzTraP2, band interpolation and Boltzmann transport, 4 runs (10 atoms): from 8 s (21 bands, 63 irreducible k-points) to 25 s (28 bands, 867 irreducible k-points) on 4 vCPUs (AMD EPYC), summing to 55 s.", "Together these used 58 vCPU-minutes."]}}